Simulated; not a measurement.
{"formula": "Pd6AgAu2", "space_group": "C2/m", "property": "Bader charges", "method": {"name": "r²SCAN, with Bader's analysis of the density", "program": "our DFT code", "known_error": "In our tests on over 100 crystals, our DFT code's and VASP's mean charges of an element differed by 0.01 e in the median, and by about 0.3 e at most, in perchlorates, where our DFT code's match a calculation with all the electrons."}, "notes": ["A Bader charge is not an oxidation state: in a salt it's usually smaller, and in an alloy it also counts how the atoms share the space.", "Our own script averages the atoms' charges, and gives any maximum of the density on a bond between two like atoms of a non-metal or metalloid to those atoms.", "Electrons between the atoms, as in an electride, count as an atom's unless the density has a maximum there.", "The values leave out spin–orbit coupling."], "values": {"mean_charges_e": {"Pd": 0.02, "Ag": 0.23, "Au": -0.17}, "mean_basin_volumes_Å3": {"Pd": 15.3, "Ag": 14.7, "Au": 17.5}}, "structure": {"cell": {"a": 8.948, "b": 3.924, "c": 8.487, "beta": 108.37}, "sites": [["Pd", "4i", 0.0016, 0, 0.664], ["Pd", "4i", 0.333, 0, 0.1126], ["Pd", "4i", 0.3346, 0, 0.4459], ["Ag", "2a", 0, 0, 0], ["Au", "4i", 0.3323, 0, 0.775]], "relaxed_in": "r²SCAN", "starting_structure": "a calculated one from the Alexandria database"}, "ground_state": {"method": "r²SCAN", "program": "our DFT code", "energy_above_hull_meV_per_atom": 7, "magnetic_order": "none"}, "run_times": {"this_property": ["Our DFT code, r²SCAN single point with Bader charges (9 atoms, 675 k-points): 19 s on 16 vCPUs (AMD EPYC)."]}}